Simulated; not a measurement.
{"material": "amorphous SiO₂/largely crystalline HfO₂ with an oxide layer of Y", "family": "dipole layers between amorphous silica and largely crystalline hafnia", "design": {"dopant": "Y", "codopant": null, "share": 50}, "added_cations_1e14_per_cm2": {"Y": 7.26}, "method": "Learned potentials made this structure. NEP89 quenched the two films, and PET-MAD relaxed them, and then, with every mass set to 25 u, melted the middle of the stack at 5000 K, held it at 3200 K for 4.5 ps, cooled it to 1400 K in 9 ps and then to 100 K, and relaxed it. r²SCAN at 500 eV (PAW, Γ point, dipole correction) then relaxed it for up to 12 steps, towards 0.12 eV/Å. Atoms tagged 0 stayed where the potentials put them, and those tagged 2 moved as one body. The undoped stacks' and crystalline oxides' values were calculated beforehand in the DFT code, with the same PAW files. A threshold shift is the vacuum step of a blank, which is the same stack with a layer of HfO₂, less this stack's.", "check_against_measurements": "This method missed its check: for six elements, differences between mean shifts were 0.32 V off, where 0.25 was allowed and predicting no change gives 0.44. That supports a large change's direction, and not its size. The other quantities are unchecked. Measured with Y alone, in other stacks: −0.14 V for 0.1 nm of its oxide, and −0.22 V for 0.7 nm (Zheng et al., IEEE Transactions on Electron Devices, 2022).", "limits": "There is no silicon channel, gate metal or fixed charge, and the layer was put at the interface by hand. The potentials have no explicit long-range electrostatics. PET-MAD's energies favour large dipoles more than r²SCAN's do, so it probably exaggerates differences between layers. The slab's free faces can set its gap. The melt's height is fixed by an assumed volume for each oxide, which the added thickness mostly repeats.", "note": "This is one small glass. Its step scatters from glass to glass by 0.6 to 1.2 V, depending on the layer, so only the mean of many is a prediction. A state's shares are as the DFT code divides it among the atoms, and another division would give other shares.", "zero_of_the_shifts": "The blank only adds HfO₂ to HfO₂, which should shift nothing, yet its vacuum step lies 0.26 ± 0.05 V from that of the stack with no layer, for an unknown cause. So the zero of these shifts is unsure by about that much, and those from the blank were mostly more negative than the measured ones.", "threshold_shift_of_all_cells_V": {"mean": -0.468, "standard_error": 0.07, "cells": 128, "mean_from_the_stack_with_no_layer": -0.203}, "r2SCAN": {"vacuum_step_hafnia_less_silica_eV": -1.59, "slab_gap_eV": 3.892, "highest_filled_state_shares": {"O": 0.95, "Si": 0.02, "Hf": 0.0, "Y": 0.02}, "lowest_empty_state_shares": {"O": 0.39, "Si": 0.0, "Hf": 0.61, "Y": 0.0}, "threshold_shift_V": 0.674, "largest_force_left_eV_per_angstrom": 0.117, "dopants": {"Y": {"effective_coordination_number": 5.78, "oxygen_bond_angstrom": 2.281, "share_of_its_oxygens_on_Si": 0.38, "share_of_its_oxygens_on_Hf": 0.68}}, "Si_O_Si_bridges": 42, "oxygens_on_one_Si": 12, "O_O_bonds": 0}, "structure_from_the_learned_potentials": {"cell_angstrom": [10.5, 10.5, 30.0], "elements": "O O O O O O O O O O Si O O Si O Si O Si Si Si O O Si O Si Si O O O O O O O O O Si Si Si Si O O O O Si Si Si Si O O O O O O Si O Si Si Si O Si Si O O O Si O O O O O O O O O Hf O O Hf O O O O Hf Hf O Hf Hf O O O O O O O Hf Hf Hf O O O Hf O O O O Hf O O O O O Hf Hf O O O O Hf O O O Hf Hf O O Hf Hf O O O Hf O Hf O O Hf Hf O Hf O Hf O O O O O Y Y O Y O O O Y O Y O Y O O Y O O Y", "tags": "11111101011001100110110011000111111010000000110010101101010001010100000021221212222211112112111112211221111222121222221121212211222221111121221111111111111111111111", "positions_angstrom": [[1.942, 2.607, 14.45], [2.508, 4.589, 12.663], [9.028, 9.975, 11.048], [0.823, 0.691, 10.651], [4.163, 5.877, 10.974], [8.48, 0.591, 13.501], [4.453, 9.65, 7.189], [3.705, 10.272, 12.922], [8.537, 1.467, 6.741], [9.619, 5.669, 11.658], [2.441, 3.01, 12.939], [7.376, 3.233, 5.428], [0.946, 4.693, 7.43], [10.423, 6.665, 15.494], [5.564, 0.422, 11.125], [6.876, 3.673, 9.351], [5.668, 2.308, 6.953], [4.72, 0.889, 12.479], [0.646, 2.351, 10.57], [7.638, 4.477, 6.469], [7.585, 4.63, 10.424], [6.997, 2.108, 9.786], [7.037, 1.801, 6.213], [3.736, 7.984, 9.248], [9.014, 9.764, 12.679], [10.187, 10.234, 9.982], [4.227, 7.091, 6.842], [0.634, 2.072, 7.021], [2.06, 8.692, 7.323], [2.942, 7.143, 12.945], [1.18, 2.607, 12.043], [3.879, 2.342, 12.455], [5.653, 7.816, 14.018], [9.814, 3.326, 10.395], [8.638, 4.28, 13.834], [10.15, 5.696, 7.453], [3.61, 5.769, 12.544], [1.544, 3.213, 7.759], [5.978, 0.838, 9.6], [6.539, 0.26, 5.836], [0.088, 8.867, 9.155], [5.784, 6.479, 8.818], [7.687, 3.846, 7.967], [4.573, 2.698, 8.079], [6.56, 7.668, 12.719], [4.876, 7.055, 10.094], [0.469, 8.68, 7.573], [9.09, 5.178, 6.328], [5.83, 7.795, 11.219], [5.279, 3.87, 8.993], [7.284, 6.151, 12.804], [10.352, 9.984, 6.797], [9.804, 7.586, 16.734], [7.23, 0.935, 14.509], [9.738, 0.863, 8.928], [8.841, 5.692, 13.1], [5.798, 6.813, 7.211], [9.223, 4.849, 10.317], [4.536, 1.378, 9.034], [9.944, 0.983, 7.327], [3.575, 8.362, 7.659], [7.839, 8.66, 12.834], [6.461, 5.6, 6.382], [0.001, 9.449, 13.171], [6.073, 9.755, 7.052], [6.987, 10.3, 15.596], [9.519, 5.755, 8.946], [6.605, 8.215, 6.9], [3.15, 3.108, 7.418], [6.627, 10.364, 8.468], [1.504, 2.949, 9.346], [10.481, 7.232, 7.056], [4.709, 1.474, 22.755], [8.1, 0.01, 18.74], [1.207, 8.196, 24.145], [1.204, 9.449, 22.561], [6.49, 0.118, 20.922], [6.456, 5.611, 23.044], [2.914, 0.198, 20.88], [1.209, 6.724, 22.757], [6.455, 4.236, 24.515], [8.203, 9.451, 22.562], [9.956, 5.613, 23.044], [4.708, 2.944, 24.146], [1.097, 5.329, 18.812], [1.046, 4.084, 20.484], [1.238, 9.223, 20.421], [9.927, 5.406, 20.866], [8.206, 6.727, 22.754], [3.088, 8.089, 20.291], [10.234, 10.34, 16.686], [1.21, 4.198, 22.565], [2.06, 10.039, 15.463], [6.484, 2.959, 20.646], [6.643, 6.703, 18.959], [4.843, 4.272, 20.437], [1.231, 8.849, 16.876], [2.958, 1.796, 24.572], [2.956, 4.237, 24.523], [6.273, 8.176, 20.271], [8.183, 3.973, 20.313], [9.952, 1.798, 24.572], [2.958, 7.048, 24.572], [6.383, 7.506, 17.185], [8.365, 7.962, 18.924], [9.934, 6.703, 19.248], [8.074, 2.801, 18.49], [6.456, 9.488, 24.52], [8.207, 1.479, 22.746], [4.707, 6.726, 22.753], [3.135, 8.139, 17.348], [9.954, 0.362, 23.045], [2.984, 1.236, 18.847], [6.455, 7.045, 24.571], [9.956, 7.047, 24.57], [4.712, 9.45, 22.56], [4.704, 4.199, 22.563], [2.956, 0.362, 23.044], [10.014, 8.062, 20.75], [10.379, 2.55, 16.767], [1.206, 1.474, 22.761], [4.656, 9.36, 20.473], [4.708, 8.195, 24.144], [9.968, 0.069, 20.791], [2.957, 9.488, 24.513], [8.206, 2.946, 24.141], [1.061, 1.239, 15.676], [8.296, 5.404, 18.735], [8.206, 4.203, 22.559], [6.461, 1.794, 24.569], [8.206, 8.196, 24.146], [9.955, 4.239, 24.516], [6.459, 0.359, 23.044], [1.573, 2.681, 19.199], [2.928, 4.991, 20.866], [2.915, 6.66, 18.572], [8.244, 9.36, 20.444], [4.727, 5.259, 13.636], [1.206, 2.947, 24.149], [1.393, 10.378, 18.736], [2.957, 5.609, 23.049], [9.951, 9.489, 24.517], [4.356, 2.741, 19.202], [6.579, 5.445, 20.852], [7.474, 2.356, 15.256], [4.645, 0.017, 18.826], [8.474, 3.913, 16.407], [9.944, 1.394, 18.732], [9.863, 2.883, 20.479], [8.095, 9.089, 16.901], [10.467, 5.163, 16.088], [6.552, 4.914, 15.745], [5.932, 1.372, 13.539], [6.449, 3.927, 13.836], [3.197, 5.481, 16.938], [1.671, 3.999, 17.003], [1.304, 7.493, 15.307], [2.104, 8.957, 13.497], [4.78, 5.841, 19.068], [9.582, 6.719, 14.118], [6.369, 1.462, 19.104], [1.04, 7.846, 18.762], [2.488, 1.784, 16.96], [5.027, 6.512, 15.616]]}, "structure_after_r2SCAN": {"cell_angstrom": [10.5, 10.5, 30.0], "elements": "O O O O O O O O O O Si O O Si O Si O Si Si Si O O Si O Si Si O O O O O O O O O Si Si Si Si O O O O Si Si Si Si O O O O O O Si O Si Si Si O Si Si O O O Si O O O O O O O O O Hf O O Hf O O O O Hf Hf O Hf Hf O O O O O O O Hf Hf Hf O O O Hf O O O O Hf O O O O O Hf Hf O O O O Hf O O O Hf Hf O O Hf Hf O O O Hf O Hf O O Hf Hf O Hf O Hf O O O O O Y Y O Y O O O Y O Y O Y O O Y O O Y", "tags": "11111101011001100110110011000111111010000000110010101101010001010100000021221212222211112112111112211221111222121222221121212211222221111121221111111111111111111111", "positions_angstrom": [[2.175, 2.869, 14.272], [2.436, 4.716, 12.285], [9.021, 9.966, 11.026], [0.817, 0.666, 10.647], [4.388, 5.865, 10.912], [8.236, 0.863, 13.264], [4.453, 9.65, 7.189], [3.412, 10.55, 12.556], [8.537, 1.467, 6.741], [9.594, 5.766, 11.572], [2.506, 3.175, 12.712], [7.376, 3.233, 5.428], [0.946, 4.693, 7.43], [10.617, 6.679, 15.129], [5.598, 0.437, 11.124], [6.876, 3.673, 9.351], [5.668, 2.308, 6.953], [4.617, 1.03, 12.319], [0.631, 2.34, 10.552], [7.638, 4.477, 6.469], [7.583, 4.624, 10.429], [7.003, 2.105, 9.773], [7.037, 1.801, 6.213], [3.736, 7.984, 9.248], [8.911, 10.008, 12.657], [10.178, 10.229, 9.964], [4.227, 7.091, 6.842], [0.634, 2.072, 7.021], [2.06, 8.692, 7.323], [2.843, 7.295, 12.36], [1.185, 2.567, 12.032], [3.941, 2.558, 12.17], [5.457, 8.055, 13.747], [9.809, 3.33, 10.408], [8.533, 4.41, 13.654], [10.15, 5.696, 7.453], [3.554, 5.889, 12.324], [1.544, 3.213, 7.759], [5.978, 0.838, 9.6], [6.539, 0.26, 5.836], [0.088, 8.867, 9.155], [5.784, 6.479, 8.818], [7.687, 3.846, 7.967], [4.573, 2.698, 8.079], [6.518, 7.876, 12.592], [4.928, 7.12, 10.052], [0.469, 8.68, 7.573], [9.09, 5.178, 6.328], [5.896, 7.984, 11.06], [5.279, 3.87, 8.993], [7.216, 6.352, 12.703], [10.352, 9.984, 6.797], [10.139, 7.525, 16.466], [7.058, 1.116, 14.383], [9.738, 0.863, 8.928], [8.755, 5.838, 12.966], [5.798, 6.813, 7.211], [9.215, 4.851, 10.296], [4.536, 1.378, 9.034], [9.944, 0.983, 7.327], [3.575, 8.362, 7.659], [7.815, 8.832, 12.9], [6.461, 5.6, 6.382], [-0.105, 9.902, 13.299], [6.073, 9.755, 7.052], [7.027, 10.509, 15.517], [9.519, 5.755, 8.946], [6.605, 8.215, 6.9], [3.15, 3.108, 7.418], [6.627, 10.364, 8.468], [1.504, 2.949, 9.346], [10.481, 7.232, 7.056], [4.971, 1.586, 22.149], [8.371, 0.07, 18.186], [1.469, 8.307, 23.539], [1.466, 9.561, 21.956], [6.738, 0.213, 20.313], [6.718, 5.723, 22.438], [3.185, 0.285, 20.293], [1.471, 6.836, 22.151], [6.717, 4.348, 23.909], [8.465, 9.563, 21.956], [10.218, 5.724, 22.439], [4.971, 3.056, 23.54], [1.25, 5.299, 18.231], [1.257, 4.115, 19.894], [1.527, 9.238, 19.884], [10.159, 5.48, 20.29], [8.468, 6.838, 22.149], [3.386, 8.144, 19.787], [10.479, 10.301, 16.254], [1.472, 4.31, 21.959], [2.269, 10.012, 15.009], [6.716, 3.015, 20.012], [6.901, 6.773, 18.389], [5.11, 4.312, 19.822], [1.568, 8.842, 16.453], [3.22, 1.908, 23.966], [3.218, 4.349, 23.917], [6.526, 8.23, 19.73], [8.422, 4.034, 19.735], [10.214, 1.909, 23.966], [3.221, 7.159, 23.967], [6.619, 7.709, 16.702], [8.596, 8.022, 18.396], [10.176, 6.771, 18.664], [8.36, 2.846, 17.973], [6.718, 9.599, 23.914], [8.469, 1.591, 22.14], [4.969, 6.838, 22.147], [3.432, 8.002, 16.851], [10.216, 0.473, 22.44], [3.226, 1.257, 18.276], [6.717, 7.157, 23.966], [10.219, 7.159, 23.965], [4.975, 9.562, 21.954], [4.966, 4.311, 21.958], [3.218, 0.473, 22.439], [10.26, 8.146, 20.178], [10.506, 2.507, 16.18], [1.468, 1.586, 22.156], [4.935, 9.434, 19.877], [4.97, 8.307, 23.538], [10.236, 0.154, 20.22], [3.219, 9.6, 23.908], [8.469, 3.057, 23.535], [1.122, 1.155, 15.112], [8.537, 5.45, 18.126], [8.469, 4.315, 21.953], [6.723, 1.906, 23.963], [8.468, 8.308, 23.54], [10.217, 4.351, 23.91], [6.721, 0.471, 22.438], [1.794, 2.658, 18.683], [3.166, 5.124, 20.179], [3.101, 6.522, 18.186], [8.498, 9.441, 19.869], [4.514, 5.443, 13.572], [1.469, 3.059, 23.543], [1.692, 10.312, 18.184], [3.22, 5.721, 22.443], [10.214, 9.6, 23.911], [4.577, 2.795, 18.595], [6.84, 5.507, 20.264], [7.265, 2.555, 15.089], [4.895, 0.058, 18.216], [8.613, 4.032, 16.014], [10.205, 1.433, 18.202], [10.094, 2.949, 19.946], [8.371, 9.141, 16.397], [10.674, 5.138, 15.549], [6.583, 5.131, 15.565], [5.667, 1.395, 13.542], [6.292, 4.142, 13.75], [3.359, 5.418, 16.542], [1.884, 3.91, 16.353], [1.466, 7.506, 14.81], [2.009, 9.05, 13.032], [5.068, 5.875, 18.467], [9.523, 6.882, 13.952], [6.618, 1.511, 18.416], [1.382, 7.804, 18.333], [2.558, 1.664, 16.441], [4.979, 6.784, 15.443]]}, "run_times": ["melt and quench of 2 cells with the learned potential PET-MAD, 64 runs (164 atoms): 2,638 to 8,267 s each on 4 vCPUs (AMD EPYC, Intel Xeon).", "r²SCAN relaxation, 128 runs (164 atoms): 107 to 719 s each on 16 vCPUs (AMD EPYC, Intel Xeon).", "HSE06 single point, 4 runs (164 atoms): 399 to 619 s each on 16 vCPUs (AMD EPYC, Intel Xeon)."]}